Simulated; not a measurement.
{"formula": "Ge3As4", "space_group": "P-43m", "property": "large polarons", "method": {"name": "r²SCAN, by Fröhlich's model and Feynman's solution of it, from the band masses, the Born charges and the vibrations at Γ", "program": "dft", "known_error": "In our tests on six simple semiconductors and halides, the electrons' coupling lay within 20% of the value that follows from measurements in five (listed by Devreese, arXiv:cond-mat/0004497) and was half of it in CuCl (whose measured phonon we took from memory), and holes, edges of d or f bands and compounds of Pb, Bi or Po weren't tested."}, "notes": ["Spin–orbit coupling is left out. Where an edge is made of the levels of As, other than s levels, it can change that carrier's mass severalfold, and the other values change with the mass.", "Masses are in electron masses, at the polar phonons' energy from each band edge, and α is the Fröhlich coupling. The model leaves out short-range forces, which can trap a carrier whatever its α.", "Here k is in the reciprocal vectors of the cell that is given."], "caution": "Some of these results are doubtful; see the notes after them.", "structure": {"cell": {"a": 5.463}, "sites": [["Ge", "3c", 0, 0.5, 0.5], ["As", "4e", 0.2207, 0.2207, 0.2207]], "relaxed_in": "r²SCAN", "starting_structure": "a calculated one from the Materials Project"}, "values": {"electron_frohlich_coupling": 0.047, "electron_polaron_binding_meV": 1.4, "electron_polaron_mass_m_e": 0.3, "hole_frohlich_coupling": 0.055, "hole_polaron_binding_meV": 1.6, "hole_polaron_mass_m_e": 0.34, "mean_longitudinal_polar_phonon_meV": 29}, "ground_state": {"method": "r²SCAN", "program": "dft", "energy_above_hull_meV_per_atom": 56, "magnetic_order": "none"}, "notes_on_the_results": {"notes": ["ε∞ is 16.73 and ε₀ is 17.9, and 1/ε∞ − 1/ε₀, as a mean over directions, is 0.00394. The longitudinal polar modes that screen most lie between 14 and 35 meV.", "Electrons, at Γ: the conductivity mass is 0.29, and α uses ⟨√m⟩² = 0.29, over 2 bands. Summed over the polar modes, α is 0.05, and with a mean phonon of 29 meV the length √(ħ/2mω) is 21.1 Å. The polaron is bound by 1.4 meV, and its mass is 0.30.", "Holes, at a point near k = (0.14, 0.14, 0): the conductivity mass is 0.34, and α uses ⟨√m⟩² = 0.40. Summed over the polar modes, α is 0.05, and with a mean phonon of 29 meV the length √(ħ/2mω) is 18.0 Å. The polaron is bound by 1.6 meV, and its mass is 0.34. With the band's anisotropy, the coupling is taken to add to the polaron's mass as α = 0.07 would in a round band. By direction and band, the masses run from about 0.17 to 1.3 or more, so one mass stands for them only roughly.", "With so narrow a calculated gap, ε∞ and a light band's mass can be far off, and the polarons' values with them.", "The remaining notes are on the crystal's structure and ground state.", "In r²SCAN, a gap as narrow as this crystal's is often half the real one, or less."]}, "run_times": {"this_property": ["r²SCAN DFPT Γ-point phonons, permittivity and Born charges with their ground state (7 atoms, 256 k-points, 11×11×11 k-mesh for the density and further k-points of its own for the field's response): 39 s on 16 vCPUs (AMD EPYC).", "r²SCAN single point with band energies, 5 runs (7 atoms, 128 k-points): from 5 s (bands at 1 k-point) to 17 s (bands at 92 k-points) on 4 vCPUs (AMD EPYC), summing to 43 s.", "Together these used 13 vCPU-minutes."]}}